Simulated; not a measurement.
{"formula": "C10H10Cl2", "space_group": "P2_1", "property": "electric field gradients and quadrupole couplings", "method": {"name": "r²SCAN+rVV10", "program": "dft", "known_error": "In our tests on 74 crystals, 83 quadrupole couplings of various elements lay typically 10% from the measured ones, and within 25% four times in five, though small ones can be far off."}, "notes": ["The gradients are for atoms at rest. Vzz is the tensor's principal value of largest size. A coupling is the size of eQVzz/h, for the isotope's tabulated quadrupole moment Q (Stone, IAEA, INDC(NDS)-0833, 2021). A site's number counts its element's sites in the structure's order.", "Our tests had no ²H. Where water or a CH₃, NH₃ or NH₄ group turns, a measured coupling is an average, and can be far smaller.", "The remaining notes are on the crystal's structure and ground state.", "In a crystal of molecules, the gap in r²SCAN+rVV10 was typically 35 to 45% narrower than by G₀W₀ in our tests."], "caution": "Some of these results are doubtful; see the notes after them.", "values": {"sites": {"C1": {"Vzz_1e21_V_per_m2": 0.65, "asymmetry": 1.0}, "C2": {"Vzz_1e21_V_per_m2": 0.93, "asymmetry": 0.81}, "C3": {"Vzz_1e21_V_per_m2": 4.89, "asymmetry": 0.26}, "C4": {"Vzz_1e21_V_per_m2": 2.92, "asymmetry": 0.22}, "C5": {"Vzz_1e21_V_per_m2": 2.56, "asymmetry": 0.22}, "C6": {"Vzz_1e21_V_per_m2": 4.9, "asymmetry": 0.18}, "C7": {"Vzz_1e21_V_per_m2": 1.86, "asymmetry": 0.91}, "C8": {"Vzz_1e21_V_per_m2": 3.13, "asymmetry": 0.17}, "C9": {"Vzz_1e21_V_per_m2": 3.04, "asymmetry": 0.18}, "C10": {"Vzz_1e21_V_per_m2": 2.92, "asymmetry": 0.09}, "H1": {"Vzz_1e21_V_per_m2": 2.71, "asymmetry": 0.03, "isotope": "2H", "quadrupole_coupling_size_MHz": 0.187, "highest_NQR_line_MHz": 0.142}, "H2": {"Vzz_1e21_V_per_m2": 2.7, "asymmetry": 0.02, "isotope": "2H", "quadrupole_coupling_size_MHz": 0.186, "highest_NQR_line_MHz": 0.141}, "H3": {"Vzz_1e21_V_per_m2": 2.72, "asymmetry": 0.03, "isotope": "2H", "quadrupole_coupling_size_MHz": 0.188, "highest_NQR_line_MHz": 0.143}, "H4": {"Vzz_1e21_V_per_m2": 2.72, "asymmetry": 0.03, "isotope": "2H", "quadrupole_coupling_size_MHz": 0.188, "highest_NQR_line_MHz": 0.143}, "H5": {"Vzz_1e21_V_per_m2": 2.84, "asymmetry": 0.08, "isotope": "2H", "quadrupole_coupling_size_MHz": 0.196, "highest_NQR_line_MHz": 0.151}, "H6": {"Vzz_1e21_V_per_m2": 2.73, "asymmetry": 0.02, "isotope": "2H", "quadrupole_coupling_size_MHz": 0.189, "highest_NQR_line_MHz": 0.142}, "H7": {"Vzz_1e21_V_per_m2": 2.91, "asymmetry": 0.06, "isotope": "2H", "quadrupole_coupling_size_MHz": 0.201, "highest_NQR_line_MHz": 0.154}, "H8": {"Vzz_1e21_V_per_m2": 2.94, "asymmetry": 0.06, "isotope": "2H", "quadrupole_coupling_size_MHz": 0.203, "highest_NQR_line_MHz": 0.156}, "H9": {"Vzz_1e21_V_per_m2": 2.68, "asymmetry": 0.01, "isotope": "2H", "quadrupole_coupling_size_MHz": 0.185, "highest_NQR_line_MHz": 0.139}, "H10": {"Vzz_1e21_V_per_m2": 2.84, "asymmetry": 0.07, "isotope": "2H", "quadrupole_coupling_size_MHz": 0.197, "highest_NQR_line_MHz": 0.151}, "Cl1": {"Vzz_1e21_V_per_m2": 33.6, "asymmetry": 0.02, "Vzz_axis": "towards a neighbouring C", "isotope": "35Cl", "quadrupole_coupling_size_MHz": 66.4, "highest_NQR_line_MHz": 33.2}, "Cl2": {"Vzz_1e21_V_per_m2": 33.9, "asymmetry": 0.04, "Vzz_axis": "towards a neighbouring C", "isotope": "35Cl", "quadrupole_coupling_size_MHz": 66.9, "highest_NQR_line_MHz": 33.5}}}, "structure": {"cell": {"a": 7.267, "b": 7.596, "c": 8.024, "beta": 101.48}, "sites": [["C", "2a", 0.0016, 0, 0.0685], ["C", "2a", 0.0402, 0.5593, 0.762], ["C", "2a", 0.1311, 0.0461, 0.3795], ["C", "2a", 0.1804, 0.076, 0.0323], ["C", "2a", 0.212, 0.0755, 0.8662], ["C", "2a", 0.2956, 0.1517, 0.342], ["C", "2a", 0.3207, 0.1431, 0.1619], ["C", "2a", 0.3776, 0.1403, 0.8291], ["C", "2a", 0.4878, 0.2069, 0.124], ["C", "2a", 0.4832, 0.7064, 0.0413], ["H", "2a", 0.0123, 0.8561, 0.0688], ["H", "2a", 0.0819, 0.6983, 0.7682], ["H", "2a", 0.1162, 0.5314, 0.0349], ["H", "2a", 0.0999, 0.0838, 0.5016], ["H", "2a", 0.1025, 0.0238, 0.766], ["H", "2a", 0.156, 0.4839, 0.7297], ["H", "2a", 0.3546, 0.7585, 0.0704], ["H", "2a", 0.4002, 0.1394, 0.6997], ["H", "2a", 0.4254, 0.1191, 0.4303], ["H", "2a", 0.4064, 0.76, 0.7737], ["Cl", "2a", 0.21, 0.8175, 0.4077], ["Cl", "2a", 0.2528, 0.3831, 0.3971]], "relaxed_in": "r²SCAN+rVV10", "starting_structure": "a measured one from the Crystallography Open Database"}, "ground_state": {"method": "r²SCAN+rVV10", "program": "dft", "energy_above_hull_meV_per_atom": 111, "magnetic_order": "none"}, "notes_on_the_results": {"notes": ["By Löwdin's projections, Cl1's p orbital along the axis of Vzz holds 1.32 electrons, and the two across it 1.96 each on average; Cl2's p orbital along the axis of Vzz holds 1.32 electrons, and the two across it 1.96 each on average. These counts move charge from anions to cations, so they compare only between sites with like neighbours, and to about 0.03 electron. In our tests such counts followed large changes of a gradient, but not always those of about 10%.", "Where the asymmetry is near 1, Vzz's sign and axis say little."]}, "run_times": {"this_property": ["r²SCAN+rVV10 single point with electric field gradients (44 atoms, 90 k-points): 25 s on 16 vCPUs (Intel Xeon).", "r²SCAN+rVV10 single point (44 atoms, 90 k-points): 52 s on 16 vCPUs (Intel Xeon).", "Together these used 21 vCPU-minutes."]}}